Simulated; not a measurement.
{"formula": "La2Cu2O2TeS", "space_group": "P4mm", "property": "dielectric response", "method": {"name": "r²SCAN perturbation theory, at 0 K", "program": "dft"}, "notes": ["Our six compounds of Cu had electronic permittivities 15 to 38% too high.", "The indices and the reflectance, at normal incidence, hold well below the gap and above the vibrations, and the polarisability is by Clausius and Mossotti's relation. A single permittivity is a mean over directions, and the single index and the reflectance follow from the mean electronic permittivity. The principal indices are listed lowest first, and the birefringence is their spread.", "Tensors have x along a and y in the plane of a and b, and a Born tensor is that of the atom at its site's listed position, with a row for each direction of the field. An element's sites are numbered in the structure's order.", "The listed frequencies are harmonic, at Γ and transverse, with each degenerate set given once. Stability away from Γ wasn't calculated.", "The static permittivity is for a cell that keeps its shape, so it leaves out any part from a piezoelectric strain.", "The values leave out spin–orbit coupling.", "The remaining notes are on the crystal's structure and ground state.", "r²SCAN puts Cu's and Ag's filled d levels too high, so such a compound's gap is typically 0.6 to 1.1 eV too narrow, and can close.", "With spin–orbit coupling a gap in r²SCAN is usually too narrow, so it needn't be nearer the real one than the gap without."], "caution": "Some of these results are doubtful; see the notes after them.", "structure": {"cell": {"a": 4.075, "c": 9.011}, "sites": [["La", "1a", 0, 0, 0], ["La", "1b", 0.5, 0.5, 0.2725], ["Cu", "2c", 0.5, 0, 0.6798], ["O", "2c", 0.5, 0, 0.1371], ["Te", "1a", 0, 0, 0.488], ["S", "1b", 0.5, 0.5, 0.8194]], "relaxed_in": "r²SCAN", "starting_structure": "a calculated one from the Open Quantum Materials Database"}, "values": {"static_permittivity": 20.9, "electronic_permittivity": 7.35, "ionic_permittivity": 13.6, "refractive_index": 2.71, "principal_refractive_indices": [2.569, 2.779, 2.779], "birefringence": 0.21, "reflectance_below_the_gap": 0.213, "electronic_polarisability_Å3_per_formula_unit": 24.3, "static_permittivity_tensor": [[22.9, 0, 0], [0, 22.9, 0], [0, 0, 17.1]], "electronic_permittivity_tensor": [[7.72, 0, 0], [0, 7.72, 0], [0, 0, 6.6]], "born_charges_e": [{"site": "La1", "mean": 4.83, "tensor": [[4.64, 0, 0], [0, 4.64, 0], [0, 0, 5.22]]}, {"site": "La2", "mean": 4.61, "tensor": [[4.53, 0, 0], [0, 4.53, 0], [0, 0, 4.78]]}, {"site": "Cu", "mean": 0.8, "tensor": [[0.92, 0, 0], [0, 1.03, 0], [0, 0, 0.44]]}, {"site": "O", "mean": -3.31, "tensor": [[-3.11, 0, 0], [0, -3.19, 0], [0, 0, -3.65]]}, {"site": "Te", "mean": -2.06, "tensor": [[-2.23, 0, 0], [0, -2.23, 0], [0, 0, -1.74]]}, {"site": "S", "mean": -2.35, "tensor": [[-2.6, 0, 0], [0, -2.6, 0], [0, 0, -1.84]]}], "infrared_active_frequencies_cm-1": [38, 62, 90, 109, 124, 136, 191, 191, 230, 300, 431, 440], "permittivity_that_each_adds": [1.09, 1.25, 1.39, 2.23, 0.7, 0.59, 1.47, 0.08, 0.46, 3.35, 0.0, 0.96], "other_optical_frequencies_cm-1": [100, 300], "highest_polar_longitudinal_frequency_cm-1": 536}, "ground_state": {"method": "r²SCAN", "program": "dft", "energy_above_hull_meV_per_atom": 25, "magnetic_order": "none"}, "notes_on_the_results": {"notes": ["The k-mesh may be coarse for the vibrations. It wasn't refined further, since a small error in their forces would change the static permittivity by under 4%.", "Of the 13.6 that the ions add to the mean permittivity, 3.35 comes from the vibration at 300 cm⁻¹ (kinetic energy 91% O), 2.23 from that at 109 cm⁻¹ (35% Cu, 34% Te and 28% La) and 1.47 from that at 191 cm⁻¹ (76% S and 18% Cu). The lowest vibration that adds 0.1 or more is at 38 cm⁻¹ (77% Cu and 12% S), and adds 1.09. The polar vibrations' mean frequency, weighted by what each adds and taken over inverse squares, is 92 cm⁻¹.", "The lowest optical vibration's kinetic energy is 77% Cu and 12% S, and the highest one's 90% O."], "on_the_method": {"known_error": "In our tests against measurements, in r²SCAN, electronic permittivities over 5, in transition metals' compounds, were typically 16% too high (12 crystals), and static ones from 20 to 40 were 16% off (20, mostly measured at room temperature)."}}, "run_times": {"this_property": ["r²SCAN DFPT Γ-point phonons, permittivity and Born charges with their ground state (8 atoms, 100 k-points, 324-point k-mesh for the density and further k-points of its own for the field's response): 37 s on 16 vCPUs (AMD EPYC)."]}}